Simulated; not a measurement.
{"formula": "CoP", "space_group": "Pnma", "property": "phonon-limited electrical resistivity", "method": {"name": "An attempt at harmonic phonons and their coupling to the electrons by linear response in r²SCAN, without spin–orbit coupling, and then at the Boltzmann equation, whose result our own script scales to the converged plasma energy", "program": "dft", "known_error": "In our tests it gave 0.35 to 1.6 times the measured resistivities of 37 compounds, and typically 0.85 times."}, "caution": "Some of these results are doubtful; see the notes after them.", "values": {"resistivity_300K_microohm_cm": null}, "structure": {"cell": {"a": 5.004, "b": 3.259, "c": 5.546}, "sites": [["Co", "4c", -0.0015, 0.25, 0.2014], ["P", "4c", 0.1923, 0.25, 0.581]], "relaxed_in": "r²SCAN", "starting_structure": "a measured one from the Crystallography Open Database"}, "ground_state": {"method": "r²SCAN", "program": "dft", "energy_above_hull_meV_per_atom": 0, "magnetic_order": "ferromagnetic"}, "notes_on_the_results": {"notes": ["No value is given. The ground state has moments, which a run in PBEsol didn't keep, and this calculation is of the crystal without them.", "The run's numbers follow all the same. They may be far off.", "The DFT code relaxed the crystal again in r²SCAN, where its volume is 0.6% smaller. Linear response gave its harmonic phonons and their coupling to the electrons, on a mesh that stands for a supercell 11 Å wide. The electrons' smearing of 0.4 eV, with which the phonons were calculated, can hide a weak charge-density wave. For the sums over the Fermi surface, the phonons and their coupling were interpolated onto a much denser mesh.", "By the Boltzmann equation, phonons give a perfect crystal 30.3 μΩ cm at 300 K, as the inverse of its mean conductivity. It is 38.1 along a, 26.4 along b and 28.8 along c.", "Carriers, in r²SCAN: a plasma energy of 3.54 eV, 0.48 states per eV per atom at the Fermi level, and a root mean square speed of 0.33 × 10⁶ m/s. The plasma energy is a root mean square over directions. It is 3.36 along a, 3.78 along b and 3.46 along c.", "Scattering: λ = 0.33, and λ_tr = 0.36 with each collision counted by how much it turns the current. Half of λ_tr comes from phonons under 25.6 meV. The lifetime, by Drude's formula, is 12.9 fs.", "In μΩ cm, the resistivity is 1207 λ_tr over the square of the plasma energy in eV, times 0.90 for how fully 300 K excites the phonons, and times 0.97 for the rest: the current favours the states that scatter least, and the bands change within kT of the Fermi level. With only the temperature and the phonons' excitation changed, as in Ziman's formula, it rises by 0.402% per K at 300 K, and falls to 2.83 μΩ cm at 77 K, where that formula errs high. Half of the resistivity at 77 K comes from phonons under 20.7 meV.", "The mean free path, weighted by the current, is 5.94 nm. A square wire 8 nm wide along b, the best of three directions at right angles, would have 41.1 μΩ cm, if its walls scatter every electron diffusely. Wires in other directions may differ: in our two tests on cubic metals, they gave up to 7% more in NiAl, and about twice as much in ReO₃.", "By Drude's formula, the resistivity is scaled from the plasma energy on the Fermi surface's mesh to the converged one. The mean free path isn't scaled, and its change with the mesh isn't given. With an eighth of the points on the mesh for the Fermi surface, the resistivity comes out within 1%, and the wire's differs by 1%. The full mesh's density of states is within 3% of the converged one. The phonons' own mesh wasn't refined. At q = (0, 0, 0.5), q = (0, 0.5, 0), q = (0.5, 0, 0), q = (0.5, 0, 0.5), q = (0.5, 0.5, 0) and q = (0.5, 0.5, 0.5) in the reciprocal axes of the cell that is given, where a distortion would double the primitive cell, the phonons are merely interpolated, so an instability there could be missed.", "The remaining notes are on the crystal's structure and ground state.", "Learned potentials relaxed some other structures of this formula and put them higher, and DFT didn't calculate them, so one may still be lower.", "DFT often gives a metal weak moments that the real one lacks, so this one's may not be real."]}, "run_times": {"this_property": ["r²SCAN single point, 2 runs (8 atoms): 5 s (90 k-points) and 15 s (924 k-points) on 4 vCPUs (AMD EPYC).", "r²SCAN relaxation (8 atoms, 400 k-points, 6 steps): 8 s on 16 vCPUs (AMD EPYC).", "r²SCAN DFPT electron–phonon coupling with its ground state, Boltzmann resistivity and Eliashberg equations (8 atoms, 486 k-points, 18-point q-mesh, 9,216-point fine k- and q-mesh): 20 min on 60 vCPUs (AMD EPYC).", "Together these used 20 vCPU-hours."]}}